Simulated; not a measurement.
{"formula": "Tc2P3", "space_group": "C2/m", "property": "electric field gradients and quadrupole couplings", "method": {"name": "r²SCAN", "program": "dft", "known_error": "In our tests on 74 crystals, 83 quadrupole couplings of various elements lay typically 10% from the measured ones, and within 25% four times in five, though small ones can be far off."}, "notes": ["The gradients are for atoms at rest. Vzz is the tensor's principal value of largest size. A coupling is the size of eQVzz/h, for the isotope's tabulated quadrupole moment Q (Stone, IAEA, INDC(NDS)-0833, 2021). A site's number counts its element's sites in the structure's order."], "caution": "Some of these results are doubtful; see the notes after them.", "values": {"sites": {"Tc1": {"Vzz_1e21_V_per_m2": 7.64, "asymmetry": 0.91, "Vzz_axis": "along b", "isotope": "99Tc", "quadrupole_coupling_size_MHz": 23.8, "highest_NQR_line_MHz": 3.7}, "Tc2": {"Vzz_1e21_V_per_m2": -15.2, "asymmetry": 0.48, "Vzz_axis": "at 32° to its shortest bond (to P)", "isotope": "99Tc", "quadrupole_coupling_size_MHz": 47.6, "highest_NQR_line_MHz": 7.78}, "P1": {"Vzz_1e21_V_per_m2": -6.76, "asymmetry": 0.19}, "P2": {"Vzz_1e21_V_per_m2": -4.51, "asymmetry": 0.3}, "P3": {"Vzz_1e21_V_per_m2": 2.18, "asymmetry": 0.65}}}, "structure": {"cell": {"a": 12.337, "b": 3.11, "c": 9.012, "beta": 123.94}, "sites": [["Tc", "4i", 0.1337, 0, 0.3548], ["Tc", "4i", 0.2498, 0, 0.1366], ["P", "4i", 0.0896, 0, 0.8228], ["P", "4i", 0.3895, 0, 0.4604], ["P", "4i", 0.402, 0, 0.8705]], "relaxed_in": "r²SCAN", "starting_structure": "a calculated one from the Materials Project"}, "ground_state": {"method": "r²SCAN", "program": "dft", "energy_above_hull_meV_per_atom": 0, "magnetic_order": "none"}, "notes_on_the_results": {"notes": ["By Löwdin's projections, Tc1's d orbitals hold 6.32 electrons, and dxy + dx²−y² − (dxz + dyz)/2 − dz² is +0.19, with z along the axis of Vzz; Tc2's d orbitals hold 6.31 electrons, and dxy + dx²−y² − (dxz + dyz)/2 − dz² is −0.22, with z along the axis of Vzz. These counts move charge from anions to cations, so they compare only between sites with like neighbours, and to about 0.03 electron. A positive imbalance makes Vzz more positive, but uneven p orbitals, which aren't counted, often outweigh it.", "At P1, P2 and P3, a coarser mesh of k-points may change the gradient by up to a quarter, or by 0.04 × 10²¹ V/m² where it is small.", "Where the asymmetry is near 1, Vzz's sign and axis say little."]}, "run_times": {"this_property": ["r²SCAN single point with electric field gradients, 2 runs (10 atoms): 14 s (1,323 k-points) and 26 s (3,024 k-points) on 16 vCPUs (AMD EPYC).", "r²SCAN single point (10 atoms, 735 k-points): 11 s on 16 vCPUs (AMD EPYC).", "Together these used 14 vCPU-minutes."]}}